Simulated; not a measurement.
{"formula": "WMo2Te4Se2", "space_group": "P3m1", "property": "relaxed structure and formation energy", "method": {"name": "r²SCAN+rVV10", "program": "our DFT code", "known_error": "On layered crystals in our tests, it missed measured formation enthalpies by 0.08 eV per atom and volumes by 1.9% on average. Its competing phases and elements may have used any of our builds. Put on one zero, their energies agreed within 0.13 meV per atom in nine of ten, but about one magnetic run in fifty ended in another state."}, "notes": ["A learned potential took the relaxation's first steps, and DFT finished it. No distortion of lower symmetry was looked for, except any that an order of spins or orbitals brings, so the crystal may be unstable against one.", "The hull is built from a list of measured and predicted phases of these elements, in the same method. Most of those were relaxed by a learned potential and then loosely by DFT, which in a few left the potential's cell as it was.", "In our tests the cohesive energies of 22 transition metals missed by 0.4 eV per atom on average, and a compound carries its elements' errors in proportion.", "A label such as Mo1 counts that element's sites, in the structure's order.", "The formation energy is relative to bcc W, bcc Mo, trigonal Te and trigonal Se.", "With spin–orbit coupling a gap in r²SCAN+rVV10 is usually too narrow, so it needn't be nearer the real one than the gap without."], "caution": "Some of these results are doubtful; see the notes after them.", "values": {"formation_energy_eV_per_atom": -0.343, "energy_above_hull_meV_per_atom": 66, "cohesive_energy_eV_per_atom": 4.32, "band_gap_eV": 0.28, "gap_is_direct": true, "least_direct_gap_eV": 0.28, "density_g_per_cm3": 7.81, "volume_Å3_per_atom": 24.67, "magnetic_order": "none", "formation_energy_with_spin_orbit_eV_per_atom": -0.329, "band_gap_with_spin_orbit_eV": 0.0, "states_at_fermi_level_with_spin_orbit_per_eV_per_atom": 0.015, "dimensions_of_bonding": 2, "is_polar": true, "nearest_neighbours_Å": {"Mo–Se": 2.56, "Mo–Te": 2.71, "W–Te": 2.71}, "neighbours": {"W": "6 Te at 2.71 Å and 6 W at 3.46 Å [WTe₆ trigonal prism]", "Mo1": "6 Te at 2.71 Å [MoTe₆ trigonal prism]", "Mo2": "6 Se at 2.56 Å [MoSe₆ trigonal prism]", "Te1 and Te4": "3 W at 2.71 Å", "Te2 and Te3": "3 Mo at 2.71 Å", "Se1 and Se2": "3 Mo at 2.56 Å"}, "shortest_distances_of_other_pairs_Å": {"Mo–Mo": 3.46}, "lowest_mixture_of_other_formulas": [{"formula": "MoTe2", "space_group": "P6_3/mmc", "share_of_atoms": 0.667, "formation_energy_eV_per_atom": -0.306, "structure_is_from": "the Materials Project"}, {"formula": "WSe2", "space_group": "P6_3/mmc", "share_of_atoms": 0.333, "formation_energy_eV_per_atom": -0.614, "structure_is_from": "the Materials Project"}], "energy_above_that_mixture_meV_per_atom": 66}, "structure": {"cell": {"a": 3.457, "c": 21.456}, "sites": [["W", "1a", 0, 0, 0], ["Mo", "1a", 0, 0, 0.3676], ["Mo", "1b", "1/3", "2/3", 0.6838], ["Te", "1b", "1/3", "2/3", 0.0854], ["Te", "1b", "1/3", "2/3", 0.2825], ["Te", "1b", "1/3", "2/3", 0.4528], ["Te", "1b", "1/3", "2/3", 0.9146], ["Se", "1a", 0, 0, 0.6088], ["Se", "1a", 0, 0, 0.7589]], "relaxed_in": "r²SCAN+rVV10", "before_relaxation": {"source": "a calculated one from the Alexandria database", "space_group": "P3m1", "cell": {"a": 3.476, "c": 22.871}, "sites": [["W", "1a", 0, 0, 0], ["Mo", "1a", 0, 0, 0.3714], ["Mo", "1b", "1/3", "2/3", 0.6857], ["Te", "1b", "1/3", "2/3", 0.0809], ["Te", "1b", "1/3", "2/3", 0.291], ["Te", "1b", "1/3", "2/3", 0.4519], ["Te", "1b", "1/3", "2/3", 0.9191], ["Se", "1a", 0, 0, 0.6147], ["Se", "1a", 0, 0, 0.7567]]}}, "notes_on_the_results": {"notes": ["The values with spin–orbit coupling rest on a further run, with no atom moved. All the others leave it out. In our tests on six compounds, our DFT code and VASP differed by 0.01 eV per atom on average in the coupling's effect on the formation energy. The states at the Fermi level that it has with the coupling are averaged over about 0.1 eV, and the mesh of k-points doesn't resolve so few.", "With a gap as narrow as this crystal's, r²SCAN+rVV10 can put the wrong valley lowest, as it does in Ge.", "Through its 6 Te, W shares edges with 6 W. Through its 6 Te, Mo1 shares edges with 6 Mo. Through its 6 Se, Mo2 shares edges with 6 Mo.", "The strongest bonds, judged by their lengths, form layers, and the shortest contact between those is Te–Se at 3.89 Å.", "Another structure of this formula, one from the Materials Project in space group P3m1 too but with its atoms arranged differently, lies 24 meV per atom below the crystal. That structure has a formation energy of −0.367 eV per atom and 24.6 Å³ per atom, and is listed with 9 atoms in its primitive cell. On its own mesh of k-points, that structure's gap is 0.6 eV in r²SCAN+rVV10 (a full calculation, which looks between those k-points, may find it up to 1 eV narrower, or closed).", "No moments survive from a start with parallel spins.", "The band gap is direct, at H. The conduction bands are as low at K, to within 0.01 eV.", "With spin–orbit coupling any gap is at most 0.03 eV.", "In r²SCAN+rVV10, a gap as narrow as this crystal's is often half the real one, or less."]}, "run_times": {"relaxation_and_ground_state": ["The learned potential PET-MAD, first guess at the structure, which DFT may not use (9 atoms): 21 s on 4 vCPUs (AMD EPYC).", "Our DFT code, r²SCAN+rVV10 single point, 5 runs (9 atoms): from 9 s (98 k-points, light settings) to 16 s (288 k-points) on 4 vCPUs (AMD EPYC), summing to 63 s.", "Our DFT code, r²SCAN+rVV10 relaxation, 2 runs (9 atoms): 9 s (225 k-points, 2 steps) and 14 s (144 k-points, 7 steps) on 16 vCPUs.", "Our DFT code, r²SCAN+rVV10 single point with band energies (9 atoms, 144 k-points, bands at 78 k-points): 27 s on 16 vCPUs (Intel Xeon).", "Our DFT code, r²SCAN+rVV10 single point with band energies (9 atoms, 144 k-points, bands at 10 k-points): 14 s on 4 vCPUs (AMD EPYC).", "Our DFT code, r²SCAN+rVV10+SOC single point with band energies (9 atoms, 98 k-points, bands at 11 k-points): 10 s on 16 vCPUs (AMD EPYC).", "Our DFT code, r²SCAN+rVV10+SOC single point with density of states (9 atoms, 144 k-points, 1,152-point k-mesh for the density of states): 87 s on 16 vCPUs (AMD EPYC).", "Together these used 46 vCPU-minutes."]}}